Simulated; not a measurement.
{"film": "amorphous Sc₂O₃", "gas": "O₂", "method": "Plane-wave PAW DFT in VASP 6.6.1, at Γ, in fixed periodic cells with one neutral molecule or atom of the gas. The learned potential PET-MAD-S 1.6, with D3, proposed the sites and paths, and chose the optimiser's steps. It knows no spin, so it was shown N₂ in place of O₂. The search can therefore miss places where O₂ takes an electron from the film or reacts with it. Any structure here was then relaxed on r²SCAN+rVV10's own forces, with a cutoff of 400 eV and VASP's standard PAW datasets for most non-metals. Those settings also gave the vibrations, and leave multiple bonds such as N₂'s about 1% too long. Energies are single points at those structures, with more accurate datasets and a cutoff of 600 eV, in r²SCAN+rVV10, rev-vdW-DF2, PBE0-D3(BJ) and r²SCAN. The last lacks long-range dispersion, and any of them may prefer another site or path than the first's. O₂ is held in its triplet. Energies have no zero-point or thermal term, unless they say so.", "cells": "The film is modelled by 6 periodic cells, with no surface, which were chosen from 11 for a low energy and a wide gap. First the learned potential PET-MAD-S 1.6 quenched them from the melt at a median of about 300 K/ps, with springs to keep hot anions from pairing. r²SCAN, in an earlier build of our DFT code, then aged each by keeping whichever of over 100 local disturbances lowered it, and r²SCAN+rVV10 relaxed it to zero stress. This case tried 5 of them, with their atoms relaxed again in VASP.", "check_against_measurements": "This case has no verdict of its own. r²SCAN+rVV10's medians, with zero-point energy, were compared with measurements by marks that were set beforehand. Plain, melt-quenched amorphous SiO₂ passes, against silica glass. For He, Ne, H₂, O₂, Ar and N₂ the barriers to diffusion are off by 0.11 eV (14%) on average, and the permeabilities, at 200 to 1,000 °C, by a factor of 5. With Kr too, the permeabilities' activation energies are off by 0.16 eV (19%). Ar's barriers are too high, and O₂'s and N₂'s too low. SiO₂ of ordinary density that was built by bond switching is too open: its permeabilities are about 30 times too high, and their activation energies just miss their mark of 25%. A looser set of four barriers to diffusion, whose real films may differ from these cells, is off by 44%, and misses its mark of 35%. He's in amorphous ZrSiO₄ is within 1%, and water's is too low by under 10% in SiO₂ and by about a quarter in porous SiCOH, but H₂'s in hydrogenated carbon is six times too high. Against membranes that probably have pores or defects, with no mark, the activation energies of He and H₂ in SiC:H are six to eight times too high, and in the most methylated SiCOH, He's is about 20% too high and CO₂'s a third of the measured one. So a deposited film may pass a gas far more easily than these cells do.", "known_errors": "These are of the barrier to permeation in r²SCAN+rVV10, with percentages of the values' mean size. A case's cells scatter by 0.42 eV (37%) on average, as a standard deviation, so a median of five is itself rough. In cells of 22 films, nearly all of light elements, eight k-points or single points in a second code (our DFT code) each moved it by under 0.01 eV (under 1%) on average. Relaxing at the final settings moved it by 0.02 eV (1%), mostly through one cell that fell by a fifth. In the learned potential, eight copies of the cell with one molecule lowered it by 0.04 eV (3%) on average, and by up to 0.12 eV, in the 20 that converged. A harder search from another seed gave the same value, to 0.03 eV, in 24 of 28 cells, a lower one in two, a higher one in one, and no path in one. ", "film_alone": {"atoms_in_a_cell": {"O": 63, "Sc": 42}, "density_g_per_cm3": 3.84, "median_gap_at_Γ_eV": {"r²SCAN+rVV10": 4.22, "rev-vdW-DF2": 3.73, "PBE0-D3(BJ)": 6.22, "r²SCAN": 4.23}}, "definitions": "A cell's path is the lowest that was found on which the gas can go on without end, in any one direction, through the periodic film. A window is a narrow place between two voids, and a top is a maximum of the energy along a path. The barrier to permeation is the highest top's energy minus the free gas's, and is negative where the whole path lies below that. The barrier to diffusion is that top's energy minus the cell's lowest site's, for a gas that has come to equilibrium among the sites. The gas has to stay whole, with no new covalent bond, though it may bind to a metal's ion, and H₂O, NH₃, HF and H₂ to any cation. Nothing here includes pinholes, cracks, grain boundaries, pores wider than a cell or transport after a reaction, any of which can carry far more in a real film. The potential searched the windows, dropping any hop in which the gas reacts, and it alone shows that a path joins up. DFT converged those of its tops that could be the highest, and their rivals, and then relaxed to both sides of the highest. A ring is a loop of the film's bonds at that top. The gas is followed in straight lines from the top to the minima on both sides, and may cross the smallest ring well before or after the top, which counts only if that ring is still whole. A larger ring is also named if one was found around the gas at the top. A top's lowest vibration is taken for the one along the path, and is left out. The gas's vibrations are harmonic, with the film held. One whose force constant is negative or under 0.05 eV/Å² is listed as soft, and is raised to that wherever it's used. The film's strain energy is that of its atoms as they stand, with the gas taken away, minus the relaxed film's. Two of the film's atoms count as bonded up to 0.33 Å beyond their covalent radii's sum, but not a metal to a metal, Si or Ge, nor two cations that only share an edge. A bond is listed as broken or made only if their distance also changes by more than 0.5 Å.", "cells_with_a_value": 4, "doubts": ["Some of these results are doubtful; see the notes after them."], "median_barrier_to_permeation_eV": {"r²SCAN+rVV10": 3.81, "rev-vdW-DF2": 3.67, "PBE0-D3(BJ)": 4.47, "r²SCAN": 4.15}, "methods_with_dispersion_agree_on_that": {"on_the_sign": true, "spread_eV": 0.8, "as_a_percent_of_r²SCAN+rVV10's": 21}, "median_barrier_to_diffusion_eV": {"r²SCAN+rVV10": 2.65, "rev-vdW-DF2": 2.52, "PBE0-D3(BJ)": 2.73, "r²SCAN": 2.64}, "r²SCAN+rVV10's_medians_with_the_gas's_zero-point_energy_eV": {"permeation": 3.86, "diffusion": 2.64}, "rough_permeability": {"about": "By transition-state theory at each cell's highest top alone: (kT/h) × (q_top/q_gas) × exp(−E/kT) × L²/(3V) ÷ RT. E is the barrier to permeation with no zero-point energy, L the path's repeat and V the cell's volume. q_top is the partition function of the gas's vibrations there, less the lowest, and q_gas the free ideal gas's in a unit volume, both from the bottoms of their wells. Every method takes r²SCAN+rVV10's vibrations. For a dilute gas, the flux through a film is this times the difference in pressure, divided by the thickness. It leaves out other paths and tops, tunnelling, the film's own motion and any change in the film on heating. It's therefore uncertain by a power of ten at best, and by many where the barrier is high, the film is cold or the cells differ.", "median_log10_of_mol_per_m_s_Pa": {"25 °C": {"r²SCAN+rVV10": -81.1, "rev-vdW-DF2": -78.8, "PBE0-D3(BJ)": -92.3, "r²SCAN": -86.9}, "200 °C": {"r²SCAN+rVV10": -57.1, "rev-vdW-DF2": -55.6, "PBE0-D3(BJ)": -64.2, "r²SCAN": -60.7}, "400 °C": {"r²SCAN+rVV10": -44.8, "rev-vdW-DF2": -43.8, "PBE0-D3(BJ)": -49.8, "r²SCAN": -47.4}}, "r²SCAN+rVV10's_in_each_cell": {"25 °C": [-75.2, -86.9, -69.1, -86.9], "200 °C": [-53.3, -60.8, -49.4, -60.8], "400 °C": [-42.2, -47.5, -39.4, -47.6]}}, "by_cell": {"cell 1": {"search": "The potential tried 70 windows and relaxed 158 hops among 103 sites, in 74,169 force calls. The path repeats after 11.0 Å. DFT was run at 3 of its 14 tops, and at 6 of rival paths.", "highest_top": {"energy_above_the_free_gas_eV": {"r²SCAN+rVV10": 3.48, "rev-vdW-DF2": 3.33, "PBE0-D3(BJ)": 4.23, "r²SCAN": 3.83}, "r²SCAN+rVV10": {"it_is": "the highest of a few structures that were relaxed across the path, as no saddle converged near the proposed one", "zero-point_energy_above_the_free_gas's_eV": 0.04, "gas's_wavenumbers_per_cm": [250, 300, 340, 420, 1000], "gas's_bonds_Å": [1.334], "nearest_contacts_Å": "O···Sc 2.22, O···Sc 2.22, O···O 2.24, O···O 2.27, O···Sc 2.34, O···O 2.38", "gas's_Bader_charge": -0.71, "gas's_share_of_its_free_spin": 0.59, "from_its_centre_to_the_untouched_film's_nearest_atom_Å": 1.57, "film's_largest_move_Å": "O 1.11", "film's_strain_energy_eV": 2.33, "film's_bonds_changed": {"broken": {"Sc–O": 2}, "made": {"Sc–O": 1}}, "gas's_atoms_from_its_centre_Å": "O -0.29 0.02 0.60; O 0.29 -0.02 -0.60", "film's_atoms_within_4_Å_of_that_centre": "Sc -2.20 0.15 -0.52; O -1.06 2.14 -0.15; O 1.62 -1.76 0.40; O -1.73 -1.70 0.27; Sc 0.00 -2.31 -1.00; Sc 0.85 -1.03 2.19; O -1.07 -0.67 -2.26; O 2.30 1.48 -0.88; Sc 0.62 2.44 -1.40; O 0.69 1.06 2.66; Sc 2.93 -0.43 -0.67; O 2.08 -1.00 -2.42; Sc -0.26 2.89 1.68; O 0.45 1.62 -3.26; Sc -2.56 -1.62 2.17; O -0.64 -2.21 2.98; O -0.42 -3.76 0.43; Sc 2.97 2.24 0.85; O 1.40 3.52 0.54; O -3.75 -0.33 1.07; O 3.77 0.39 1.25"}}, "barrier_to_diffusion_eV": {"r²SCAN+rVV10": 1.75, "rev-vdW-DF2": 1.57, "PBE0-D3(BJ)": 2.08, "r²SCAN": 1.76}}, "cell 2": {"search": "The potential tried 70 windows and relaxed 222 hops among 102 sites, in 93,088 force calls. The path repeats after 10.7 Å. DFT was run at 1 of its 12 tops, and at 2 of rival paths. It found a dip beside the highest, and so searched on beyond that.", "highest_top": {"energy_above_the_free_gas_eV": {"r²SCAN+rVV10": 4.14, "rev-vdW-DF2": 4.02, "PBE0-D3(BJ)": 4.8, "r²SCAN": 4.49}, "r²SCAN+rVV10": {"it_is": "a converged saddle", "zero-point_energy_above_the_free_gas's_eV": 0.06, "gas's_wavenumbers_per_cm": [320, 370, 400, 560, 900], "gas's_bonds_Å": [1.383], "nearest_contacts_Å": "O···O 2.08, O···Sc 2.09, O···O 2.12, O···Sc 2.19, O···O 2.31, O···Sc 2.36", "gas's_Bader_charge": -0.8, "gas's_share_of_its_free_spin": 0.54, "from_its_centre_to_the_untouched_film's_nearest_atom_Å": 1.84, "film's_largest_move_Å": "O 0.69", "film's_strain_energy_eV": 2.57, "film's_bonds_changed": {"broken": {"Sc–O": 1}, "made": {"Sc–O": 1}}, "gas's_atoms_from_its_centre_Å": "O -0.35 0.57 -0.17; O 0.35 -0.57 0.17", "film's_atoms_within_4_Å_of_that_centre": "Sc -1.26 0.62 1.71; O 0.63 -0.02 2.20; O 0.31 -0.59 -2.20; O -2.14 -0.82 0.28; Sc 0.91 1.31 -1.80; O 0.76 2.32 -0.05; Sc -1.09 -1.95 -1.10; Sc 2.08 1.03 1.14; O 2.53 0.38 -0.82; Sc 1.96 -1.67 -1.79; O 0.62 -2.99 -0.83; O -2.67 1.94 0.89; O -2.25 -0.75 -2.46; Sc -3.39 0.28 -0.95; O -0.67 1.85 -3.00; O -0.54 2.37 2.67; Sc 1.76 -1.76 2.74; O 0.06 -2.86 2.42; O -2.18 -0.67 2.99; O 3.31 -0.47 1.77; Sc 0.55 3.71 1.37"}}, "barrier_to_diffusion_eV": {"r²SCAN+rVV10": 2.78, "rev-vdW-DF2": 2.68, "PBE0-D3(BJ)": 2.76, "r²SCAN": 2.78}, "the_step_across_that_top_in_r²SCAN+rVV10": {"gas's_move_Å": 2.9, "film's_largest_move_Å": 0.7, "smallest_ring_found_that_the_gas_passes_through": "Sc₄O₄", "top_above_the_minima_on_its_two_sides,_at_the_relaxations'_settings_eV": [2.14, 0.11]}}, "cell 4": {"search": "The potential tried 70 windows and relaxed 166 hops among 103 sites, in 82,719 force calls. The path repeats after 10.8 Å. DFT was run at 3 of its 10 tops, and at 3 of rival paths.", "highest_top": {"energy_above_the_free_gas_eV": {"r²SCAN+rVV10": 3.11, "rev-vdW-DF2": 3.01, "PBE0-D3(BJ)": 3.83, "r²SCAN": 3.46}, "r²SCAN+rVV10": {"it_is": "a converged saddle", "zero-point_energy_above_the_free_gas's_eV": 0.04, "gas's_wavenumbers_per_cm": [230, 250, 310, 420, 1150], "gas's_bonds_Å": [1.304], "nearest_contacts_Å": "O···Sc 2.21, O···Sc 2.29, O···O 2.30, O···O 2.33, O···O 2.40, O···Sc 2.51", "gas's_Bader_charge": -0.55, "gas's_share_of_its_free_spin": 0.69, "from_its_centre_to_the_untouched_film's_nearest_atom_Å": 1.1, "film's_largest_move_Å": "Sc 1.32", "film's_strain_energy_eV": 2.39, "film's_bonds_changed": {"broken": {"Sc–O": 4}, "made": {"Sc–O": 6}}, "gas's_atoms_from_its_centre_Å": "O 0.13 0.39 -0.51; O -0.13 -0.39 0.51", "film's_atoms_within_4_Å_of_that_centre": "Sc 1.68 -1.48 -0.37; O 2.20 0.33 0.56; O -2.20 0.12 -1.01; Sc -2.25 -0.16 1.08; Sc 0.94 2.05 1.19; O -0.03 -2.14 -1.50; O -0.66 2.52 -0.20; O -0.05 1.07 2.78; O -2.23 -2.06 0.80; O 2.37 -0.52 -2.04; Sc -1.42 -0.99 -2.74; Sc 2.93 1.30 -1.16; Sc -2.26 2.04 -1.77; O 2.12 2.93 -0.24; O 2.05 -2.79 1.15; Sc -1.70 -3.20 -0.68; O -2.90 1.59 1.86; O 1.44 2.05 -2.94; Sc 0.68 3.52 -1.60; O -0.13 -1.95 3.48"}}, "barrier_to_diffusion_eV": {"r²SCAN+rVV10": 2.51, "rev-vdW-DF2": 2.36, "PBE0-D3(BJ)": 2.7, "r²SCAN": 2.5}, "the_step_across_that_top_in_r²SCAN+rVV10": {"gas's_move_Å": 2.1, "film's_largest_move_Å": 1.1, "smallest_ring_found_that_the_gas_passes_through": "Sc₄O₄", "top_above_the_minima_on_its_two_sides,_at_the_relaxations'_settings_eV": [0.53, 0.81]}}, "cell 5": {"search": "The potential tried 70 windows and relaxed 214 hops among 101 sites, in 91,200 force calls. The path repeats after 10.5 Å. DFT was run at 1 of its 6 tops, and at 14 of rival paths. It found a dip beside the highest, and so searched on beyond that.", "highest_top": {"energy_above_the_free_gas_eV": {"r²SCAN+rVV10": 4.14, "rev-vdW-DF2": 4.06, "PBE0-D3(BJ)": 4.72, "r²SCAN": 4.47}, "r²SCAN+rVV10": {"it_is": "a converged saddle", "zero-point_energy_above_the_free_gas's_eV": 0.06, "gas's_wavenumbers_per_cm": [330, 350, 430, 530, 950], "gas's_bonds_Å": [1.346], "nearest_contacts_Å": "O···O 2.02, O···O 2.14, O···Sc 2.20, O···Sc 2.23, O···O 2.33, O···Sc 2.36", "gas's_Bader_charge": -0.79, "gas's_share_of_its_free_spin": 0.52, "from_its_centre_to_the_untouched_film's_nearest_atom_Å": 1.96, "film's_largest_move_Å": "O 1.29", "film's_strain_energy_eV": 2.72, "part_of_that_which_stays_once_the_film_is_relaxed_without_the_gas_eV": 0.32, "film's_bonds_changed": {"broken": {"Sc–O": 9}, "made": {"Sc–O": 7}}, "gas's_atoms_from_its_centre_Å": "O 0.48 -0.22 0.42; O -0.48 0.22 -0.42", "film's_atoms_within_4_Å_of_that_centre": "O -1.00 -1.18 1.63; O -0.76 -1.40 -1.60; O 1.60 1.29 -1.08; O -1.22 1.57 1.32; Sc 0.25 2.51 0.08; Sc 0.16 0.25 -2.53; Sc -2.50 0.16 0.52; Sc 0.00 0.49 2.62; Sc 0.78 -2.24 1.62; Sc 2.73 0.62 0.76; O 1.39 1.90 1.75; O 1.42 -2.69 -0.15; O 1.76 -0.70 2.40; O -1.66 1.11 -2.36; Sc 0.45 -2.95 -1.97; O 1.63 -1.38 -2.88; O -3.57 -1.03 -0.74; O 3.68 -0.85 -0.55; Sc -2.51 -2.33 -1.89; O -0.91 3.63 -1.20; Sc -2.31 -2.84 1.44"}}, "barrier_to_diffusion_eV": {"r²SCAN+rVV10": 2.82, "rev-vdW-DF2": 2.73, "PBE0-D3(BJ)": 2.82, "r²SCAN": 2.8}, "the_step_across_that_top_in_r²SCAN+rVV10": {"gas's_move_Å": 0.9, "film's_largest_move_Å": 1.3, "top_above_the_minima_on_its_two_sides,_at_the_relaxations'_settings_eV": [1.58, 0.14]}}}, "notes_on_the_results": {"doubts": ["The gas broke up or bonded to the film in r²SCAN+rVV10's runs at 24 of 63 sites and tops. Those runs are left out. Many starts force it into tight places, so that share isn't a likelihood. Such a reaction could hold it more tightly, or carry it through in another form. A path also has to go round any hop in which it reacts, which can make the barrier far higher.", "There is no value in cell 3. r²SCAN+rVV10 was run at 16 of the proposed tops, which left no path whose highest top it had converged. The gas reacted at 9.", "A cell with no path may be one of the higher ones, which would leave the medians too low.", "The relaxations from the two sides of cell 1's highest top ended in about the same place, so DFT hasn't shown what it joins.", "At cell 1's highest top, the gas has taken 0.7 of an electron, so it's partly an ion, which semilocal functionals tend to favour.", "At cell 1's highest top, some of the gas's spin has passed to the film.", "The search in cell 1 stopped at its limit, so a lower path is more likely to have been missed there.", "At cell 1's lowest site, the gas has taken 0.9 of an electron, so it's partly an ion, which semilocal functionals tend to favour.", "At cell 1's lowest site, some of the gas's spin has passed to the film.", "At cell 2's highest top, the gas has taken 0.8 of an electron, so it's partly an ion, which semilocal functionals tend to favour.", "At cell 2's highest top, some of the gas's spin has passed to the film.", "The search in cell 2 stopped at its limit, so a lower path is more likely to have been missed there.", "At cell 2's lowest site, the gas has taken 0.6 of an electron, so it's partly an ion, which semilocal functionals tend to favour.", "At cell 2's lowest site, some of the gas's spin has passed to the film.", "At cell 4's highest top, the gas has taken 0.6 of an electron, so it's partly an ion, which semilocal functionals tend to favour.", "At cell 4's highest top, some of the gas's spin has passed to the film.", "In cell 4, r²SCAN+rVV10 confirmed no saddle at 1 of the path's tops, and slid well aside and below the proposal there, so the value may be too low.", "The search in cell 4 stopped at its limit, so a lower path is more likely to have been missed there.", "At cell 5's highest top, the gas has taken 0.8 of an electron, so it's partly an ion, which semilocal functionals tend to favour.", "At cell 5's highest top, some of the gas's spin has passed to the film.", "In cell 5, r²SCAN+rVV10 failed at 1 of the proposed tops, which the path then had to avoid, so it may be too high.", "The search in cell 5 stopped at its limit, so a lower path is more likely to have been missed there.", "At cell 5's lowest site, the gas has taken 1.0 of an electron, so it's partly an ion, which semilocal functionals tend to favour.", "At cell 5's lowest site, some of the gas's spin has passed to the film."]}, "run_times": ["r²SCAN+rVV10 relaxation and vibrations of the free gas, in VASP (2 atoms): 442 s on 16 vCPUs (AMD EPYC).", "single points in r²SCAN+rVV10, then rev-vdW-DF2, then r²SCAN, then PBE0-D3(BJ), in VASP, 15 runs (2 to 107 atoms): 340 to 13,142 s each on 16 vCPUs (AMD EPYC, Intel Xeon).", "r²SCAN+rVV10 relaxation of the film alone, in VASP, 13 runs (105 atoms): 303 to 2,217 s each on 16 vCPUs (AMD EPYC, Intel Xeon).", "the search for sites and paths with the learned potential PET-MAD-S 1.6, 5 runs (107 atoms): 7,061 to 10,264 s each on 16 vCPUs (AMD EPYC, Intel Xeon).", "r²SCAN+rVV10 relaxation of the gas at a site, in VASP, 14 runs (107 atoms): 874 to 6,602 s each on 16 vCPUs (AMD EPYC, Intel Xeon).", "r²SCAN+rVV10 search for the saddle at a top, in VASP, 51 runs (107 atoms): 1,816 to 20,278 s each on 16 vCPUs (AMD EPYC, Intel Xeon).", "r²SCAN+rVV10 relaxations from both sides of the highest top, in VASP, 4 runs (107 atoms): 5,061 to 9,212 s each on 16 vCPUs (AMD EPYC).", "single points in r²SCAN+rVV10, in VASP, 9 runs (105 atoms): 341 to 726 s each on 16 vCPUs (AMD EPYC, Intel Xeon).", "r²SCAN+rVV10 vibrations of the gas in the held film, in VASP, 9 runs (107 atoms): 2,135 to 4,758 s each on 16 vCPUs (AMD EPYC, Intel Xeon)."]}